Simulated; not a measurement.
{"formula": "MnFe3", "space_group": "P4/mmm", "property": "relaxed structure and formation energy", "method": {"name": "r²SCAN", "program": "dft", "known_error": "On magnetic metals in our tests, it missed measured formation enthalpies by 0.08 eV per atom and volumes by 2% on average. Its competing phases and elements may have used any of our builds. Put on one zero, their energies agreed within 0.13 meV per atom in nine of ten, but about one magnetic run in fifty ended in another state."}, "notes": ["A learned potential took the relaxation's first steps, and DFT finished it. No distortion of lower symmetry was looked for, except any that an order of spins or orbitals brings, so the crystal may be unstable against one.", "The hull is built from a list of measured and predicted phases of these elements, in the same method. Most of those were relaxed by a learned potential and then loosely by DFT, which in a few left the potential's cell as it was.", "In our tests the cohesive energies of 22 transition metals missed by 0.4 eV per atom on average, and a compound carries its elements' errors in proportion.", "The states at the Fermi level are averaged over about 0.1 eV.", "A label such as Fe1 counts that element's sites, in the structure's order.", "The formation energy is relative to antiferromagnetic δ-Mn (lower in r²SCAN than its usual form) and ferromagnetic bcc Fe.", "The relaxed crystal is itself among the listed phases, one from the Materials Project.", "r²SCAN puts the magnetic metals Cr, Fe and Co too low in energy beside many of their compounds, so one that has been made can seem unstable, most of all where that element is among its competing phases. In our tests, the formation energies of CoSb, Co₂P, Zr₂Co, HfCo₂, FeGe, FeSi and Cr₃Si lay about 0.1 to 0.2 eV per atom above measured ones, but those of Pt's alloys with Cr or Fe (CrPt₃, FePt, FePt₃ and Fe₃Pt) lay about as far below.", "r²SCAN can give a metal moments that are too large, or that the real one lacks, and can choose the wrong order."], "caution": "Some of these results are doubtful; see the notes after them.", "structure": {"cell": {"a": 2.881, "c": 5.852}, "sites": [["Mn", "1a", 0, 0, 0], ["Fe", "1b", 0, 0, 0.5], ["Fe", "2h", 0.5, 0.5, 0.2597]], "relaxed_in": "r²SCAN", "before_relaxation": {"source": "a calculated one from the Materials Project", "space_group": "P4/mmm", "cell": {"a": 2.832, "c": 5.739}, "sites": [["Mn", "1a", 0, 0, 0], ["Fe", "1b", 0, 0, 0.5], ["Fe", "2h", 0.5, 0.5, 0.2474]]}}, "values": {"formation_energy_eV_per_atom": 0.079, "energy_above_hull_meV_per_atom": 79, "cohesive_energy_eV_per_atom": 4.23, "band_gap_eV": 0.0, "states_at_fermi_level_per_eV_per_atom": 0.74, "unenhanced_sommerfeld_coefficient_mJ_per_K2_per_mol_of_atoms": 1.75, "density_g_per_cm3": 7.61, "volume_Å3_per_atom": 12.14, "magnetic_order": "antiferromagnetic", "kind_of_order_is_decided_in_this_method": true, "net_moment_μB_per_formula_unit": 0.0, "dimensions_of_bonding": 3, "is_polar": false, "nearest_neighbours_Å": {"Fe–Fe": 2.48, "Mn–Fe": 2.54}, "neighbours": {"Mn": "10 Fe (8 at 2.54 and 2 at 2.93 Å) and 4 Mn at 2.88 Å", "Fe1": "12 Fe (8 at 2.48 and 4 at 2.88 Å) and 2 Mn at 2.93 Å", "Fe2": "9 Fe (4 at 2.48, 1 at 2.81 and 4 at 2.88 Å) and 4 Mn at 2.54 Å"}, "lowest_mixture_of_other_formulas": [{"formula": "Fe", "share_of_atoms": 0.75}, {"formula": "Mn", "share_of_atoms": 0.25}], "energy_above_that_mixture_meV_per_atom": 79}, "notes_on_the_results": {"notes": ["Another structure of this formula, one built by analogy with a form of VFe₃, in space group Fm-3m, lies 40 meV per atom above the crystal.", "In its magnetic order, a distortion shifts atoms by up to 0.02 Å, which is averaged out in the structure that is given."]}, "run_times": {"relaxation_and_ground_state": ["The learned potential PET-OMat, first guess at the structure, which DFT may not use (4 atoms): 7 s on 4 vCPUs (Intel Xeon).", "r²SCAN single point, 39 runs: from 4 s (4 atoms, 800 k-points, spin-polarised, light settings) to 1.7 min (8 atoms, 512 k-points, spin-polarised, light settings) on 4 vCPUs, summing to 11 min.", "r²SCAN single point (8 atoms, 490 k-points, spin-polarised, light settings): 6 s on 16 vCPUs (Intel Xeon).", "r²SCAN relaxation, 7 runs (spin-polarised): from 24 s (4 atoms, 968 k-points, 8 steps) to 71 s (8 atoms, 400 k-points, 16 steps) on 4 vCPUs, summing to 5.1 min.", "r²SCAN relaxation (8 atoms, 864 k-points, spin-polarised, 6 steps): 17 s on 16 vCPUs (AMD EPYC).", "r²SCAN single point, 2 runs (4 atoms, spin-polarised, light settings): 8 s (800 k-points) and 2.7 min (968 k-points) on 4 vCPUs.", "r²SCAN single point with band energies (8 atoms, 864 k-points, bands at 207 k-points, spin-polarised): 71 s on 4 vCPUs (Intel Xeon Platinum 8488C).", "Together these used 85 vCPU-minutes."]}}